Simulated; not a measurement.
{"formula": "K2LiAlH6", "space_group": "R-3m", "property": "doping limits", "method": {"name": "r²SCAN supercells of the charged native defects, at one k-point, corrected for their size, and set against HSE06's band edges", "program": "VASP 6.6.1, with our DFT code for the band edges and the permittivity, and pydefect 0.10.1 for the correction", "known_error": "Where two crystals' limits differed by 0.75 eV or more, the one with the lower value had reached the higher measured carrier density in 26 of 26 p-type pairs, mostly against three oxides, and 36 of 47 n-type ones, and in wide gaps the limits can be too hopeful by 0.7 eV or more."}, "notes": ["A limit is the Fermi level at which the first of these native defects costs nothing, and says nothing of whether a dopant dissolves or is shallow.", "The remaining notes are on the crystal's structure and ground state.", "The gap in r²SCAN is typically 20 to 30% too narrow, by our tests."], "caution": "Some of these results are doubtful; see the notes after them.", "values": {"host_band_gap_eV": 3.69, "p_type_limit_above_valence_band_eV": 1.54, "n_type_limit_below_conduction_band_eV": null, "growth_for_these_limits": "the one that needs the least gas"}, "structure": {"cell": {"a": 5.564, "c": 27.142}, "sites": [["K", "6c", 0, 0, 0.127], ["K", "6c", 0, 0, 0.2863], ["Li", "6c", 0, 0, 0.4075], ["Al", "3a", 0, 0, 0], ["Al", "3b", 0, 0, 0.5], ["H", "18h", 0.1445, 0.8555, 0.4608], ["H", "18h", 0.1512, 0.8488, 0.0372]], "relaxed_in": "r²SCAN", "starting_structure": "a calculated one from the Materials Project"}, "ground_state": {"method": "r²SCAN", "program": "our DFT code", "energy_above_hull_meV_per_atom": 0, "magnetic_order": "none"}, "notes_on_the_results": {"notes": ["The limits are from vacancies of K, Li, Al and H; the vacancy of a whole AlH₆ ion; interstitial K, Li, Al and H; the antisites K on H, Li on H, Al on H, Al on K, Al on Li, H on Al and Li on Al. Net charges are in brackets, with any spin. With its electrons paired, each is taken at its usual charges, or, if it has none, at growing charges of both signs, up to one that is too great for it, and beyond 4 only as far as its ions' full charges lead. Unpaired electrons are tried where one of those states has a level for them. A listed state needn't be the defect's stable one anywhere in the gap, and at a high charge may include carriers that the host traps beside it. No molecular ion was calculated as an interstitial. The supercell has 60 atoms, and its images lie 9.6 Å apart. There, at one mean-value k-point, away from Γ, VASP relaxed 82 defect structures with PBEsol, and then, with r²SCAN, each defect's best at each charge that it held. A relaxation stops, often at its first step in the second functional, once it is predicted to gain under 4 meV more in the first or 8 meV in the second, and that gain is counted. One that runs out of steps may have up to 50 meV left. The size correction (after Kumagai and Oba) uses a static permittivity of 7.5 to 8.3 by axis.", "Aligned by the mean electrostatic potential, HSE06's valence-band top lies 0.38 eV below r²SCAN's, and its conduction-band bottom 0.06 eV above r²SCAN's, whose gap is 3.25 eV with the supercell's settings. The chemical potentials are bounded by the crystal's competing phases, calculated in our DFT code with r²SCAN at 0 K, and by H₂ at 1000 K and 1 bar, with free energies from CODATA and the NIST-JANAF tables. Any lower form of its own formula is ignored.", "p-type limit: 1.54 eV, counted from the valence-band top into the gap. With the Fermi level there, the H vacancy (+) costs nothing. This is with chemical potentials, counted from the elements at 0 K, of −0.06 eV for K, −0.41 eV for Li, 0.00 eV for Al and −0.53 eV for H, in equilibrium with solid LiH from the Materials Project, solid K₂Al₃ (structure by analogy) and solid KH from the Materials Project. By these energies the crystal can't form from H₂ at 1000 K and 1 bar (−0.71 eV for H), so the growth that needs the least of that gas is taken, whether or not it is the best. For p-type doping it is usually the worst. The limit depends on how stable solid K₂Al₃ really is, for which only a predicted structure was used.", "In that growth, with the Fermi level at the valence-band top, the formation energies, in the order in which the donors would pin it, are −1.54 eV for the H vacancy (+), −3.05 eV for the AlH₆ vacancy (2+, spin 1/2), −2.77 eV for Al on Li (2+), −3.59 eV for the AlH₆ vacancy (3+), −2.05 eV for Li on H (2+), −1.01 eV for interstitial Li (+), −1.46 eV for K on H (2+), −2.87 eV for Al on H (4+), −1.75 eV for Al on H (3+, spin 1/2), −0.96 eV for Al on H (2+), −0.34 eV for interstitial H (+), −0.64 eV for Al on K (2+), −0.70 eV for interstitial Al (3+), −0.13 eV for Li on H (+, spin 1/2), 0.09 eV for Al on Li (+, spin 1/2), 0.84 eV for interstitial Al (2+, spin 1/2), 0.48 eV for interstitial K (+), 1.03 eV for K on H (+, spin 1/2), 1.71 eV for Al on H (+, spin 1/2) and 1.80 eV for Al on K (+, spin 1/2). For Li on H (4+) there is only a rough estimate from PBEsol, by which it would pin the Fermi level later. Around the H vacancy (+), its nearest Al (at first 1.75 Å away) moves about 0.15 Å outwards, and its nearest Li (at first 2.01 Å away) moves about 0.2 Å outwards.", "n-type limit: not settled, since a calculation gave no energy for the H vacancy (−), which might pin first. The structures that did settle put it at 0.49 eV or more, counted from the conduction-band bottom into the gap. With the Fermi level at that value, the Li vacancy (−) costs nothing. This is in the same growth. The limit depends on how stable solid K₂Al₃ really is, for which only a predicted structure was used.", "In that growth, with the Fermi level at the conduction-band bottom, the formation energies, in the order in which the acceptors would pin it, are −0.49 eV for the Li vacancy (−), −0.12 eV for Li on Al (2−), 0.20 eV for the K vacancy (−), 1.44 eV for the Al vacancy (3−), 2.06 eV for H on Al (2−), 1.40 eV for interstitial H (−), 3.19 eV for the Al vacancy (2−, spin 1/2), 2.20 eV for Li on Al (−, spin 1/2), 4.41 eV for Al on H (2−), 3.57 eV for H on Al (−, spin 1/2) and 4.34 eV for Al on H (−, spin 1/2). Where a defect costs more at a greater charge, by these energies it never takes that charge with the Fermi level in the gap. For Al on H (4−) there is only a rough estimate from PBEsol, by which it would pin the Fermi level later. Around the Li vacancy (−), its 6 nearest H (at first 2.01 Å away) move about 0.15 Å outwards.", "HSE06 often falls short in a gap this wide. DD-RSH-CAM, a hybrid whose exact exchange follows the crystal's screening in r²SCAN, puts the band edges 5.2 eV apart, by our DFT code and without spin–orbit coupling. With its edges in place of HSE06's, the same defects would give a p-type limit of 2.43 eV. In our tests on four oxides and nitrides, published n-type limits lay within about 0.2 eV of DD-RSH-CAM's, and three p-type ones between the two hybrids'.", "K on H (4+) and K on H (3+) are left out, since each doesn't hold that charge here, and takes electrons from the valence band or from distant atoms. K on H (2−), K on H (−), Li on H (2−) and Li on H (−) are left out, since each doesn't hold that charge here, and gives electrons to the conduction band or to distant atoms. Whether a defect holds a charge was tested only in PBEsol or r²SCAN, so a state that is left out might be held with the Fermi level between r²SCAN's band edge and HSE06's."]}, "run_times": {"this_property": ["Our DFT code, r²SCAN single point (20 atoms, 32 k-points): 5 s on 4 vCPUs (AMD EPYC).", "Our DFT code, HSE06 single point with band energies (20 atoms, 25 k-points, bands at 1 k-point): 47 s on 16 vCPUs (AMD EPYC).", "Our DFT code, r²SCAN single point with band energies (20 atoms, 108 k-points, bands at 4 k-points): 7 s on 4 vCPUs (AMD EPYC).", "Our DFT code, r²SCAN DFPT Γ-point phonons, permittivity and Born charges with their ground state (20 atoms, 32 k-points, further k-points of its own for the field's response): 18 s on 16 vCPUs (AMD EPYC).", "pydefect, finite-size charge corrections, 111 runs: 1 to 3 s each on 4 vCPUs (AMD EPYC), summing to 4.6 min.", "Our DFT code, r²SCAN DFPT permittivity and Born charges with their ground state (20 atoms, 32 k-points, further k-points of its own for the field's response): 10 s on 16 vCPUs (AMD EPYC).", "Our DFT code, RPA@r²SCAN dielectric matrix at one q-point with its ground state (20 atoms, 4 k-points, 1,012 empty bands, 150 eV screening cutoff): 21 s on 16 vCPUs (Intel Xeon).", "Our DFT code, DD-RSH-CAM single point (20 atoms, 25 k-points): 23 s on 16 vCPUs (AMD EPYC).", "Our DFT code, DD-RSH-CAM's screened stand-in single point with band energies (20 atoms, 25 k-points, bands at 1 k-point): 17 s on 16 vCPUs (AMD EPYC).", "Its runs, timed or not, include those on the perfect crystal, and any on an element, but not those behind its hull of competing phases."]}}